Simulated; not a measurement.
{"formula": "SrCaAl2", "space_group": "Cmcm", "property": "electric field gradients and quadrupole couplings", "method": {"name": "r²SCAN", "program": "dft", "known_error": "In our tests on 74 crystals, 83 quadrupole couplings of various elements lay typically 10% from the measured ones, and within 25% four times in five, though small ones can be far off."}, "notes": ["The gradients are for atoms at rest. Vzz is the tensor's principal value of largest size. A coupling is the size of eQVzz/h, for the isotope's tabulated quadrupole moment Q (Stone, IAEA, INDC(NDS)-0833, 2021)."], "caution": "Some of these results are doubtful; see the notes after them.", "structure": {"cell": {"a": 4.467, "b": 16.261, "c": 7.668}, "sites": [["Sr", "4c", 0, 0.1058, 0.25], ["Ca", "4c", 0, 0.3748, 0.25], ["Al", "8f", 0, 0.2505, 0.5831]], "relaxed_in": "r²SCAN", "starting_structure": "a calculated one from the Alexandria database"}, "values": {"sites": {"Sr": {"Vzz_1e21_V_per_m2": -0.32, "asymmetry": 0.04, "isotope": "87Sr", "quadrupole_coupling_size_MHz": 2.36, "highest_NQR_line_MHz": 0.393}, "Ca": {"Vzz_1e21_V_per_m2": 0.63, "asymmetry": 0.18, "isotope": "43Ca", "quadrupole_coupling_size_MHz": 0.62, "highest_NQR_line_MHz": 0.132}, "Al": {"Vzz_1e21_V_per_m2": 1.8, "asymmetry": 0.08, "Vzz_axis": "along b", "isotope": "27Al", "quadrupole_coupling_size_MHz": 6.38, "highest_NQR_line_MHz": 1.91}}}, "ground_state": {"method": "r²SCAN", "program": "dft", "energy_above_hull_meV_per_atom": 60, "magnetic_order": "none"}, "notes_on_the_results": {"notes": ["Among the atoms of Al, Vzz lies along 2 different directions.", "By Löwdin's projections, Al's p orbital along the axis of Vzz holds 0.93 electrons, and the two across it 0.82 each on average. These counts move charge from anions to cations, so they compare only between sites with like neighbours, and to about 0.03 electron. In our tests an imbalance of under 0.2 electron followed the gradient poorly.", "At Sr and Ca, a coarser mesh of k-points may change the gradient by up to a quarter, or by 0.04 × 10²¹ V/m² where it is small."]}, "run_times": {"this_property": ["r²SCAN single point with electric field gradients, 2 runs (8 atoms): 6 s (756 k-points) and 7 s (1,536 k-points) on 16 vCPUs (AMD EPYC).", "r²SCAN single point (8 atoms, 360 k-points): 26 s on 4 vCPUs (Intel Xeon).", "Together these used 5.2 vCPU-minutes."]}}